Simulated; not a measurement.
{"formula": "LiAc2NpS5", "space_group": "Cmc2_1", "property": "electric field gradients and quadrupole couplings", "method": {"name": "r²SCAN", "program": "dft", "known_error": "In our tests on 74 crystals, none a known magnet or with a U, 83 quadrupole couplings lay typically 10% from the measured ones, but small ones can be far off, and in four salts with nearly degenerate d orbitals Fe's Mössbauer splittings were mostly 1.6 to 3 times too large."}, "notes": ["The gradients are for atoms at rest. Vzz is the tensor's principal value of largest size. A coupling is the size of eQVzz/h, for the isotope's tabulated quadrupole moment Q (Stone, IAEA, INDC(NDS)-0833, 2021). A site's number counts its element's sites in the structure's order.", "Spin–orbit coupling is left out, which can move the gradients at and beside Np. In our tests it moved some heavy elements' by next to nothing, and Bi's in Bi₂Se₃ by over half.", "We haven't compared a gradient at Ac1 and Ac2 with measurement, so the known error doesn't cover it.", "The gradients are those of the magnetic state, whose order, uneven filling of the orbitals or slight distortion can give a site a gradient or an asymmetry that the structure's symmetry forbids. Where it makes a site's atoms differ, the largest is given. An NQR line leaves out the hyperfine field of that order, which would split it.", "The remaining notes are on the crystal's structure and ground state.", "A partly filled 5f shell has several states in r²SCAN, and a calculation can end in one that is up to 0.1 eV per atom above the lowest, with another gap and another ranking of the magnetic orders.", "The ground state's moments on neptunium are the spins alone, without the orbital moments that spin–orbit coupling brings. The real moments on neptunium, and their order, may be quite different, or they may vanish.", "r²SCAN puts the filled 5f levels of neptunium too high and the empty ones too low, so the real gap may be much wider than r²SCAN's.", "The ground state's band edges weren't searched for again with spin–orbit coupling, so its gap with that may be too wide. The ground state's two gaps alone don't show whether spin–orbit coupling has inverted the bands.", "r²SCAN can choose the wrong magnetic order, or give one to a crystal that really has none."], "structure": {"cell": {"a": 4.18, "b": 17.143, "c": 12.34}, "sites": [["Li", "4a", 0, 0.0138, 0], ["Ac", "4a", 0, 0.3771, 0.1799], ["Ac", "4a", 0, 0.3889, 0.7959], ["Np", "4a", 0, 0.304, 0.4793], ["S", "4a", 0, -0.002, 0.6959], ["S", "4a", 0, 0.1381, 0.4804], ["S", "4a", 0, 0.1954, 0.1333], ["S", "4a", 0, 0.2087, 0.8244], ["S", "4a", 0, 0.4556, 0.4189]], "relaxed_in": "r²SCAN", "starting_structure": "a calculated one from the Alexandria database"}, "values": {"sites": {"Li": {"Vzz_1e21_V_per_m2": 0.145, "asymmetry": 0.34, "Vzz_axis": "towards a neighbouring S", "isotope": "7Li", "quadrupole_coupling_size_MHz": 0.141, "highest_NQR_line_MHz": 0.072}, "Ac1": {"Vzz_1e21_V_per_m2": 13.7, "asymmetry": 0.35}, "Ac2": {"Vzz_1e21_V_per_m2": -17.3, "asymmetry": 0.48}, "Np": {"Vzz_1e21_V_per_m2": null}, "S1": {"Vzz_1e21_V_per_m2": -3.06, "asymmetry": 0.02, "isotope": "33S", "quadrupole_coupling_size_MHz": 5.14, "highest_NQR_line_MHz": 2.57}, "S2": {"Vzz_1e21_V_per_m2": -2.81, "asymmetry": 0.45, "isotope": "33S", "quadrupole_coupling_size_MHz": 4.72, "highest_NQR_line_MHz": 2.44}, "S3": {"Vzz_1e21_V_per_m2": -1.75, "asymmetry": 0.05, "isotope": "33S", "quadrupole_coupling_size_MHz": 2.94, "highest_NQR_line_MHz": 1.47}, "S4": {"Vzz_1e21_V_per_m2": -2.47, "asymmetry": 0.15, "isotope": "33S", "quadrupole_coupling_size_MHz": 4.14, "highest_NQR_line_MHz": 2.08}, "S5": {"Vzz_1e21_V_per_m2": 2.99, "asymmetry": 0.58, "isotope": "33S", "quadrupole_coupling_size_MHz": 5.02, "highest_NQR_line_MHz": 2.65}}}, "ground_state": {"method": "r²SCAN", "program": "dft", "energy_above_hull_meV_per_atom": 26, "magnetic_order": "antiferromagnetic", "kind_of_order_is_decided_in_this_method": false}, "notes_on_the_results": {"notes": ["In 10²¹ V/m², Vzz comes out as +17.9 (asymmetry 0.20) at Np. That isn't given as a value, since the f shell may be partly filled, and this calculation can't be relied on for which of its orbitals are filled."]}, "run_times": {"this_property": ["r²SCAN single point with electric field gradients (36 atoms, 96 k-points, spin-polarised): 8.3 min on 16 vCPUs (Intel Xeon)."]}}